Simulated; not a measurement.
{"film": "amorphous In–Zn oxide (In:Zn = 2:1)", "defect": "one added H", "method": "Plane-wave PAW DFT in VASP 6.6.1, with the potentials In_d, Ga_d_GW, Zn, O and H, at 450 eV, in a periodic amorphous cell of about 72 metal atoms, made self-consistent at the one k-point (¼, ¼, ¼). Each run begins with a rough one in PBEsol, which in a charged cell gives a BRMIX warning, as it starts from neutral atoms. Every run is a single point at a structure that r²SCAN relaxed in our DFT code, in a cell that a learned potential had quenched. A defect's structure is a minimum from a search about one site. It needn't be the lowest there, nor its charge the stable one. The cell has one defect for about 100 O, and a uniform background cancels any charge. Its O are matched to the perfect film's by the least movement, which also names any vacant site, and a distance from the defect is from the nearest of that site and its H. The O K edge is the absorption of X-rays by one O's 1s electron, in the dipole approximation, as the mean of three polarisations. The cell is made self-consistent, without spin, with a whole 1s electron or half of one taken from that O and from the cell, in the meta-GGA r²SCAN or LAK. With that density held, the empty levels are found at four special k-points. A line's energy is its level, plus the cost in total energy of the whole hole in the same functional, plus one constant for each method, which puts crystalline ZnO's highest peak at 537.6 eV, the median of seven published spectra, which span 1.1 eV. Lines are Gaussians, 1 eV wide at half height, and there are no vibrations or excitations of a second electron. Everything is for 528 to 548 eV. The edge is where the cross-section first reaches 0.25 Mb, the mean energy is weighted by it, and a peak is a maximum that stands out by 3% of the highest. An initial-state shift is the depth of r²SCAN's 1s level with no hole, less the mean in the perfect cell. For that, the levels of the half of the atoms that lie furthest from the defect are aligned with the perfect cell's. The O is the hydroxyl's, or at a vacancy the one within 4 Å whose level the vacancy changes most, up or down. It's compared with the O at the same site of the perfect film. A film's spectrum would be the mean over all its O. The initial-state shifts aren't corrected for the charged defect's periodic images or background. In, Ga and Zn count as bonded to O within 2.65, 2.35 and 2.5 Å, and to H within 2.45, 2.2 and 2.25, and H to O within 1.3.", "film's_making": "The film is modelled by 8 cubic, periodic and stoichiometric cells of 168 atoms, with no surface and no hydrogen of their own. A learned potential cooled each from a melt, at 30 K/ps from 1,900 to 700 K, at no pressure. Most compositions were cooled more slowly, but those like this one then tend to crystallise. r²SCAN relaxed the cells to zero pressure, though a cube keeps a shear stress of about 1 GPa, and aged them: it put a vacancy (neutral, and +2) or a proton at each O, or a hydride beside each metal atom, relaxed, undid that and relaxed again, and kept any form that was over 0.04 eV lower with no O–O or metal–metal bond. A wider search can still find lower ones. A sputtered or ALD film isn't made so, and its structure may differ.", "known_errors": "At three sites in r²SCAN with a whole hole, a 3×3×3 mesh in place of the four k-points changed the cross-section by 1% on average, and moved the edge and peaks by at most 0.1 eV, though a faint peak can come or go. No larger cell was tried, and no second code has repeated a spectrum.", "lab_check": "Six measured peaks of crystalline β-Ga₂O₃, In₂O₃ and Mg(OH)₂ were compared with our nearest ones. On the scale that we had fixed beforehand, from the highest peaks of ZnO and MgO, r²SCAN's with a whole hole were 1.0 eV off on average, or 30% of the peaks' spacing, which misses our bar of 15%. That matched different peaks of MgO, so after seeing the spectra we set the scale here on ZnO alone. On it the miss is 0.5 eV (15%) with a whole hole in either functional, which is no fresh test. Half a hole does as well on the oxides, but gives no separate first peak in the hydroxide. The heights weren't checked, and we found no measured spectrum of a film like these or of a defect.", "series": "O K edges: added H atoms in amorphous In–Zn oxide (In:Zn = 2:1)", "cell": {"name": "cell 3, site 115", "atoms_with_no_defect": "In48 Zn24 O96", "side_Å": 13.03, "film's_density_g/cm³": 6.48}, "charge": "+1", "hydrogen_is": "a hydroxyl", "atoms_within_4_Å_of_the_defect_or_described_below,_by_their_numbers_in_this_cell,_xyz_in_Å": "H 168: 0.00 0.00 0.00; O 82: 0.85 -0.34 0.39; O 75: -1.45 0.73 -0.59; In 33: 1.92 1.40 1.08; In 2: 0.56 -1.59 2.08; O 115: 1.21 2.17 -1.02; In 36: -0.85 2.57 -1.39; In 3: -2.28 -0.61 -1.96; O 123: 0.19 2.77 1.39; O 160: -1.20 -0.70 2.81; In 30: -0.83 1.50 2.63; Zn 58: -0.27 -3.10 -1.08; O 145: 1.13 0.54 3.13; O 84: -0.51 -3.22 0.94; O 72: -2.01 -2.56 -1.48; Zn 53: 2.24 1.46 -2.44; O 76: 1.55 -2.95 -1.50; In 12: -3.45 1.40 0.15; O 148: -3.54 -1.22 0.83; O 134: -2.78 1.63 2.09; Zn 70: -2.37 -2.78 1.30; O 114: 3.76 0.28 1.05; Zn 65: -3.13 -0.28 2.45", "about_this_form": ["The film doesn't go back once this defect is undone, so its changes include a lasting rearrangement."], "O": "atom 82", "is": "a hydroxyl's O", "neighbours_(and_how_many_O_each_metal_has)": "In at 2.13 Å (6 O), In at 2.16 Å (6 O); H at 0.992 Å", "from_the_defect_Å": 0.99, "in_the_perfect_film": "Zn at 1.94 Å (4 O), In at 2.11 Å (6 O), In at 2.15 Å (5 O)", "moved_from_there_Å": 0.53, "initial-state_shift_in_r²SCAN_eV": 0.17, "of_which_the_change_from_the_perfect_film_eV": 0.57, "absorption_in_the_perfect_film": {"cross-section_in_Mb_at_every_0.5_eV_from_528_eV": {"r²SCAN, whole hole": "0.00 0.00 0.00 0.01 0.04 0.11 0.23 0.40 0.59 0.72 0.80 0.84 0.72 0.58 0.57 0.63 0.67 0.67 0.69 0.73 0.76 0.70 0.64 0.62 0.60 0.56 0.50 0.48 0.47 0.42 0.36 0.34 0.34 0.33 0.31 0.30 0.28 0.28 0.30 0.32 0.34", "r²SCAN, half a hole": "0.00 0.00 0.01 0.04 0.09 0.17 0.29 0.45 0.60 0.73 0.88 0.90 0.75 0.65 0.65 0.71 0.74 0.77 0.83 0.91 0.88 0.83 0.82 0.80 0.76 0.67 0.62 0.63 0.59 0.50 0.45 0.45 0.43 0.39 0.37 0.35 0.33 0.33 0.36 0.36 0.37", "LAK, whole hole": "0.00 0.00 0.00 0.01 0.04 0.12 0.25 0.43 0.62 0.72 0.76 0.78 0.68 0.57 0.57 0.63 0.66 0.66 0.67 0.71 0.74 0.68 0.62 0.61 0.58 0.53 0.48 0.45 0.45 0.41 0.35 0.33 0.33 0.32 0.30 0.29 0.28 0.29 0.31 0.33 0.33"}, "peaks_in_eV_(and_Mb)": {"r²SCAN, whole hole": "533.4 (0.84), 537.9 (0.76)", "r²SCAN, half a hole": "533.3 (0.92), 537.6 (0.91)", "LAK, whole hole": "533.4 (0.79), 537.9 (0.74)"}, "edge_eV": {"r²SCAN, whole hole": 531.07, "r²SCAN, half a hole": 530.83, "LAK, whole hole": 531.01}, "mean_energy_eV": {"r²SCAN, whole hole": 538.2, "r²SCAN, half a hole": 538.33, "LAK, whole hole": 538.17}}, "absorption_with_the_defect": {"cross-section_in_Mb_at_every_0.5_eV_from_528_eV": {"r²SCAN, whole hole": "0.00 0.00 0.00 0.00 0.00 0.00 0.01 0.03 0.08 0.17 0.33 0.52 0.62 0.63 0.61 0.59 0.57 0.59 0.69 0.80 1.00 1.29 1.43 1.44 1.12 0.81 0.69 0.58 0.48 0.40 0.34 0.33 0.31 0.28 0.28 0.32 0.35 0.36 0.38 0.41 0.40", "r²SCAN, half a hole": "0.00 0.00 0.00 0.00 0.00 0.01 0.03 0.06 0.11 0.21 0.35 0.50 0.63 0.65 0.55 0.51 0.52 0.54 0.57 0.62 0.71 0.72 0.76 1.11 1.49 1.65 1.59 1.23 0.83 0.60 0.51 0.46 0.39 0.36 0.38 0.39 0.39 0.42 0.47 0.49 0.46", "LAK, whole hole": "0.00 0.00 0.00 0.00 0.00 0.00 0.01 0.03 0.07 0.15 0.30 0.49 0.61 0.65 0.64 0.61 0.58 0.60 0.70 0.81 1.00 1.30 1.40 1.32 1.07 0.79 0.67 0.58 0.48 0.41 0.35 0.32 0.31 0.28 0.26 0.31 0.35 0.36 0.37 0.40 0.41"}, "peaks_in_eV_(and_Mb)": {"r²SCAN, whole hole": "534.3 (0.64), 539.3 (1.47)", "r²SCAN, half a hole": "534.3 (0.66), 540.6 (1.66)", "LAK, whole hole": "534.5 (0.65), 538.9 (1.40)"}, "edge_eV": {"r²SCAN, whole hole": 532.77, "r²SCAN, half a hole": 532.67, "LAK, whole hole": 532.87}, "mean_energy_eV": {"r²SCAN, whole hole": 539.38, "r²SCAN, half a hole": 539.97, "LAK, whole hole": 539.38}}, "change_from_the_perfect_film_eV": {"edge": {"r²SCAN, whole hole": 1.7, "r²SCAN, half a hole": 1.83, "LAK, whole hole": 1.85}, "mean energy": {"r²SCAN, whole hole": 1.18, "r²SCAN, half a hole": 1.64, "LAK, whole hole": 1.21}}, "run_times": ["r²SCAN ground state, with core levels and field gradients, in VASP, 2 runs (168 to 169 atoms): 421 to 779 s each on 16 vCPUs (AMD EPYC, Intel Xeon).", "r²SCAN single point with a core hole, and its absorption at that density, in VASP, 2 runs (168 to 169 atoms): 1,706 to 1,977 s each on 16 vCPUs (AMD EPYC).", "r²SCAN single point with half a core hole, and its absorption at that density, in VASP, 2 runs (168 to 169 atoms): 1,722 to 3,873 s each on 16 vCPUs (Intel Xeon).", "LAK single point with a core hole, and its absorption at that density, in VASP, 2 runs (168 to 169 atoms): 1,563 to 2,230 s each on 16 vCPUs (Intel Xeon).", "LAK ground state, with core levels and field gradients, in VASP, 2 runs (168 to 169 atoms): 372 to 573 s each on 16 vCPUs (AMD EPYC)."]}